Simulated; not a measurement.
{"formula": "Ca2GeS3", "space_group": "Immm", "property": "electric field gradients and quadrupole couplings", "method": {"name": "r²SCAN", "program": "dft", "known_error": "In our tests on 74 crystals, 83 quadrupole couplings of various elements lay typically 10% from the measured ones, and within 25% four times in five, though small ones can be far off."}, "notes": ["The gradients are for atoms at rest. Vzz is the tensor's principal value of largest size. A coupling is the size of eQVzz/h, for the isotope's tabulated quadrupole moment Q (Stone, IAEA, INDC(NDS)-0833, 2021). A site's number counts its element's sites in the structure's order.", "The remaining notes are on the crystal's structure and ground state.", "The gap in r²SCAN is typically 20 to 30% too narrow, by our tests."], "structure": {"cell": {"a": 3.977, "b": 5.61, "c": 11.949}, "sites": [["Ca", "4i", 0, 0, 0.3341], ["Ge", "2a", 0, 0, 0], ["S", "2d", 0.5, 0, 0.5], ["S", "4j", 0.5, 0, 0.1624]], "relaxed_in": "r²SCAN", "starting_structure": "a calculated one from the Alexandria database"}, "values": {"sites": {"Ca": {"Vzz_1e21_V_per_m2": -0.45, "asymmetry": 0.32, "isotope": "43Ca", "quadrupole_coupling_size_MHz": 0.444, "highest_NQR_line_MHz": 0.094}, "Ge": {"Vzz_1e21_V_per_m2": -0.91, "asymmetry": 0.6, "isotope": "73Ge", "quadrupole_coupling_size_MHz": 4.32, "highest_NQR_line_MHz": 0.698}, "S1": {"Vzz_1e21_V_per_m2": 8.92, "asymmetry": 0.05, "Vzz_axis": "along b (towards a neighbouring Ge)", "isotope": "33S", "quadrupole_coupling_size_MHz": 15.0, "highest_NQR_line_MHz": 7.49}, "S2": {"Vzz_1e21_V_per_m2": -4.29, "asymmetry": 0.0, "Vzz_axis": "along b (towards a neighbouring Ca)", "isotope": "33S", "quadrupole_coupling_size_MHz": 7.19, "highest_NQR_line_MHz": 3.6}}}, "ground_state": {"method": "r²SCAN", "program": "dft", "energy_above_hull_meV_per_atom": 107, "magnetic_order": "none"}, "notes_on_the_results": {"notes": ["By Löwdin's projections, S1's p orbital along the axis of Vzz holds 1.44 electrons, and the two across it 1.69 each on average; S2's p orbital along the axis of Vzz holds 1.69 electrons, and the two across it 1.57 each on average. These counts move charge from anions to cations, so they compare only between sites with like neighbours, and to about 0.03 electron. In our tests such counts followed large changes of a gradient, but not always those of about 10%."]}, "run_times": {"this_property": ["r²SCAN single point with electric field gradients (6 atoms, 320 k-points): 7 s on 4 vCPUs (AMD EPYC).", "r²SCAN single point (6 atoms, 320 k-points): 9 s on 4 vCPUs (AMD EPYC).", "Together these used 64 vCPU-seconds."]}}